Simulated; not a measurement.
{"step": "MoO2Br2* + BH2* → MoO2Br* + BH2Br*", "face": "Mo(111)", "about": "Part of a network of reactions for the thermal atomic layer deposition of Mo on itself. The slab was cut from the crystal at rev-vdW-DF2's lattice (a = 3.149 Å), and is 9.7 Å thick, with its lowest 50% of atoms held. In rev-vdW-DF2 its surface energy is 8% above that of the lowest face that was tried, (110). In rev-vdW-DF2's tests of this slab with Cl, CO and an adatom, a finer k-mesh than the energies' moved an energy of adsorption by up to 0.03 eV (1.5%), a wider cell (where the site was the same) by 0.010 eV (0.6%), and more held layers by 0.06 eV (3.7%), where the percentages are of those energies' mean size.", "method": "Plane-wave PAW DFT in our DFT code. rev-vdW-DF2 made the structures and vibrations, from starts that learned potentials proposed, and r²SCAN+rVV10, optB88-vdW and RPBE are single points on those structures. optB88-vdW is close kin to rev-vdW-DF2, so their agreement shows little, and RPBE has no dispersion, so it binds large fragments too weakly. A star marks what is adsorbed. Each fragment is alone in its cell on a clean face, where a film that grows is crowded and rough. Energies are electronic, with no zero-point energy unless they say so. The slab is Mo84, with its lowest 42 atoms held, in a cell of 1.20 nm² by 25 Å, with a dipole correction. Its k-mesh is 2×2 shifted for structures and 3×3 shifted for energies, which are extrapolated from a Gaussian smearing of 0.2 eV. Each energy had a search for lower electronic states. rev-vdW-DF2's also tested for a magnet, and the other methods have spin only where it found one. Wavenumbers are with the slab held still, so by the reduced mass the stretch of a bond to one of its atoms is too low, by up to about half where that atom is much the lighter. Reactants and products are each at their lowest found, and apart, from runs that aren't among those timed here. For a metal complex that any cycle doses, a whole silane, H2, O2, O3 and N2O, that is only among the forms in which it lands from the gas. Atoms count as bonded within 1.22 times the sum of their covalent radii plus 0.1 Å, and hollows of different stacking aren't told apart.", "search": "The learned potential PET-MAD began 36 scans and 80 guesses with the bonds half made, and refined the lowest. DFT tried 1 of the lowest paths, and a lower one may exist. Moves between sites and conformers are taken to be faster than the step. One calculator jumped between all these structures, which is the likely cause of any warning on its trajectory's energy.", "known_errors": ["Against 15 barriers of small molecules on Ru, Rh, Ir and NiAl, derived from measurements (three are those of functionals that match molecular beams, one of them RPBE), the mean absolute error was 0.41 eV (46% of the mean size) in rev-vdW-DF2, 0.50 (55%) in r²SCAN+rVV10, 0.35 (39%) in optB88-vdW and 0.16 (18%) in RPBE. On average rev-vdW-DF2 put the 7 from the gas 0.56 eV (77%) too low, the 5 splittings on the surface 0.29 eV (31%) too low and the 3 recombinations 0.28 eV (22%) too high. In rev-vdW-DF2, 29 differences between them of over 0.2 eV (0.87 on average) were 58% off, and 86% had the right sign. So rev-vdW-DF2 missed our pass mark (0.2 eV and 25%, with differences under 50% off and 85% right in sign). RPBE met it. Trends between faces are barely tested. No measured case had a halogen, a precursor or a large ligand, or was on Mo or a silicide.", "In all 26 whole reactions that were checked against tabulated enthalpies (of metal halides, carbonyls and RuO₄), all four methods put the way from the gaseous precursor to the film too far uphill, by a mean 1.6 to 1.9 eV a molecule (47% to 57% of the mean size). Their spread doesn't show this error, and how it's shared among the steps is unknown.", "A random 162 steps were searched again on PET-MAD alone, about three times as hard and from another seed. In rev-vdW-DF2 its top was over 0.1 eV lower (about 14% of a typical barrier) in 24, and that much higher in 11. Only 10 of the lower ones were converged saddles that lead to the products, and those were at most 0.5 eV lower.", "As a test of the program alone, VASP made r²SCAN+rVV10 single points on the same structures for 1099 steps of smaller fragments without spin. Its barriers differed from our DFT code's by a mean 0.004 eV (0.6% of their mean size), and by at most 0.03."], "outcome": "On the lowest proposed path DFT couldn't converge this step's saddle, so the barrier is only an estimate, which may be too high or too low. The top is no stationary point: DFT relaxed it with its reacting coordinates held where PET-MAD's path was highest, and with springs on any other bond within the adsorbate that was about to part. ", "in_rev-vdW-DF2": {"apart": {"MoO2Br2*": "Mo to 7 Mo; Br to 2 Mo (×2); O to 1 Mo; O to 2 Mo", "BH2*": "B to 4 Mo; H to 1 Mo (×2)", "MoO2Br*": "Mo to 7 Mo; Br to 1 Mo; O to 2 Mo (×2)"}, "at_the_top": {"bonds_to_the_slab_Å": {"Mo1–Mo(s)": [2.56, 2.69, 2.75, 2.91, 2.99, 3.0, 3.2], "Br2–Mo(s)": [2.6], "Br3–Mo(s)": [2.71, 2.72], "O4–Mo(s)": [1.99, 2.1], "O5–Mo(s)": [1.89], "B6–Mo(s)": [2.3, 2.33, 2.42, 2.55], "H7–Mo(s)": [1.91], "H8–Mo(s)": [1.96]}, "own_bonds_Å": {"Mo1–Br3": 2.71, "Mo1–O4": 2.07, "Mo1–O5": 1.96, "Br2–B6": 2.14, "B6–H7": 1.36, "B6–H8": 1.28}, "bader_charge_e": -2.54, "bader_charges_e": {"Mo1": 0.9, "Br2": -0.42, "Br3": -0.53, "O4": -1.05, "O5": -0.97, "B6": 0.51, "H7": -0.45, "H8": -0.53}, "work_function_eV": {"clean": 4.27, "with_it": 4.53}, "d_band_centre_of_the_bonded_atoms_when_clean_eV": -0.17, "largest_move_of_a_slab_atom_Å": 0.22, "wavenumbers_cm-1": "41 71 76 79 114 125 144 147 175 180 197 294 355 384 397 411 487 510 621 720 1233 1287 1469 1893", "structure_Å": "Mo1 0.00 0.00 1.00; Br2 0.73 -4.45 2.48; Br3 2.04 1.50 1.98; O4 -1.63 1.26 1.22; O5 -1.09 -1.38 1.87; B6 -0.46 -5.16 0.85; H7 -0.47 -6.50 1.10; H8 -1.61 -4.83 1.32; Mo(s) 0.04 0.11 -1.55; Mo(s) 1.76 2.10 -0.65; Mo(s) -2.46 0.60 -0.59; Mo(s) 0.93 -2.29 -0.70; Mo(s) -0.77 2.65 0.07; Mo(s) 2.57 -0.42 0.12; Mo(s) -1.69 -1.92 0.17; Mo(s) 1.78 -4.62 0.11; Mo(s) -0.78 -4.22 -1.50; Mo(s) 0.14 -6.76 -0.69; Mo(s) -2.45 -6.11 0.10"}}, "notes": ["BH2Br* has no energy, as it relaxed to BH2* + Br*."], "run_times": ["a search for a fragment's poses with the learned potential PET-MAD (89 atoms): 1,003 s on 16 vCPUs (AMD EPYC).", "a search for a step's saddles with the learned potential PET-MAD (92 atoms): 2,453 s on 16 vCPUs (AMD EPYC).", "rev-vdW-DF2 search for a saddle and its ends in our DFT code, with the learned potential PET-MAD choosing the steps (92 atoms): 1,372 s on 16 vCPUs (Intel Xeon).", "rev-vdW-DF2 relaxation of a slab in our DFT code (84 atoms): 71 s on 16 vCPUs (Intel Xeon).", "rev-vdW-DF2 single point on a slab in our DFT code, with a search for lower electronic states, 3 runs (84 to 92 atoms): 55 to 929 s each on 16 vCPUs (AMD EPYC, Intel Xeon).", "r²SCAN+rVV10 single point on a slab in our DFT code, with a search for lower electronic states, 2 runs (84 to 92 atoms): 183 to 230 s each on 16 vCPUs (AMD EPYC).", "optB88-vdW single point on a slab in our DFT code, with a search for lower electronic states, 2 runs (84 to 92 atoms): 81 to 281 s each on 16 vCPUs (Intel Xeon).", "RPBE single point on a slab in our DFT code, with a search for lower electronic states, 2 runs (84 to 92 atoms): 90 to 168 s each on 16 vCPUs (AMD EPYC, Intel Xeon).", "rev-vdW-DF2 force constants of an adsorbate by finite differences in our DFT code, 2 runs (92 atoms): 378 to 522 s each on 16 vCPUs (AMD EPYC)."]}